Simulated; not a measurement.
{"series": "Core levels after a step on bare wurtzite ZnO(10-10): HY dissociates at a bond to H", "what_changes": "the molecule HY", "about": "These values are gathered from the members' own records, and the series may have further members that aren't given here. A pair of members is compared in the methods that have both. The methods disagree on it if two put it in opposite orders, each by more than any stated margin, and it's otherwise too close to tell if one is within that margin. Signs are counted likewise. A percentage is null where the mean size is within the margin. Agreement between methods doesn't show that they're right.", "quantities": [{"quantity": "shift from the substrate's own line, of a surface atom that the species has changed, in eV", "methods_and_checks": ["Plane-wave PAW DFT in VASP 6.6.1, as the difference of total energies with and without a core hole, corrected on a surface for the hole's periodic images. Each functional takes the same structure, which r²SCAN+rVV10 in our DFT code relaxed, mostly from a learned potential's proposal. Each element's binding energies are tied to one measured line, so the functionals' agreement on their size shows little, and it's their changes between members that test them. The runs have a frozen core, and on our test molecules r²SCAN's 2p shifts of Al, Si, P and S were on average 6 to 7% larger than all-electron PySCF's, by up to 0.6 eV, and some metals' were off by as large a share or more. A small shift whose initial- and final-state parts nearly cancel can be off by a larger one. A member with unlike atoms of an element gives the sort that its note names. Unless the quantity names an element, that atom can be of another element from one member to the next, as the one that binds comes first. Outside metals each face has its own zero, its vacuum level, so a change of binding energy between faces includes that of their potentials, and spectra wouldn't show it as it stands. Members can differ in their site and coverage, and their own records have the known errors."], "members": [{"member": "MeOH", "note": "2p3/2 of surface Zn bonded to 3 O, and to O of the species; the mean of 1 at 0.09 and 1 at 0.60 in r²SCAN", "r²SCAN": 0.34, "HSE06": 0.37, "PBEsol": 0.33}, {"member": "N₂H₄", "note": "2p3/2 of surface Zn bonded to 3 O, and to N of the species", "r²SCAN": 0.03, "HSE06": 0.01, "PBEsol": 0.08}], "agreement": {"margin": 0.1, "all methods": {"on_each_member's_sign": {"agree": 1, "disagree": 0, "too_close_to_tell": 1}, "on_each_pair's_order": {"agree": 1, "disagree": 0}}, "HSE06 against r²SCAN": {"on_each_member's_sign": {"agree": 1, "disagree": 0, "too_close_to_tell": 1}, "on_each_pair's_order": {"agree": 1, "disagree": 0}, "mean_difference": 0.005, "mean_absolute_difference_as_percent_of_the_mean_size": 13.5, "mean_absolute_difference_in_changes_between_members_as_percent_of_their_mean_size": 16.1}, "PBEsol against r²SCAN": {"on_each_member's_sign": {"agree": 1, "disagree": 0, "too_close_to_tell": 1}, "on_each_pair's_order": {"agree": 1, "disagree": 0}, "mean_difference": 0.02, "mean_absolute_difference_as_percent_of_the_mean_size": 16.2, "mean_absolute_difference_in_changes_between_members_as_percent_of_their_mean_size": 19.4}}}]}